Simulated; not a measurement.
{"formula": "Ca3Pt5Ga6", "space_group": "Pmmn", "property": "relaxed structure and formation energy", "method": {"name": "r²SCAN", "program": "our DFT code", "known_error": "On alloys and other crystals with few anions or none in our tests, it missed measured formation enthalpies by 0.05 eV per atom and volumes by 1.5% on average. Its competing phases and elements may have used any of our builds. Put on one zero, their energies agreed within 0.13 meV per atom in nine of ten, but about one magnetic run in fifty ended in another state."}, "notes": ["A learned potential took the relaxation's first steps, and DFT finished it. No distortion of lower symmetry was looked for, except any that an order of spins or orbitals brings, so the crystal may be unstable against one.", "The values with spin–orbit coupling rest on a further run, with no atom moved. All the others leave it out. In our tests on six compounds, our DFT code and VASP differed by 0.01 eV per atom on average in the coupling's effect on the formation energy.", "The hull is built from a list of measured and predicted phases of these elements, in the same method. Most of those were relaxed by a learned potential and then loosely by DFT, which in a few left the potential's cell as it was.", "In our tests the cohesive energies of 22 transition metals missed by 0.4 eV per atom on average, and a compound carries its elements' errors in proportion.", "The states at the Fermi level are averaged over about 0.1 eV.", "A label such as Ca1 counts that element's sites, in the structure's order.", "The formation energy is relative to fcc Ca, fcc Pt and α-Ga.", "Our list of phases has no other structure of this formula, so none was compared."], "values": {"formation_energy_eV_per_atom": -0.91, "energy_above_hull_meV_per_atom": 20, "cohesive_energy_eV_per_atom": 4.6, "band_gap_eV": 0.0, "states_at_fermi_level_per_eV_per_atom": 0.47, "unenhanced_sommerfeld_coefficient_mJ_per_K2_per_mol_of_atoms": 1.11, "density_g_per_cm3": 9.89, "volume_Å3_per_atom": 18.15, "magnetic_order": "none", "formation_energy_with_spin_orbit_eV_per_atom": -0.89, "band_gap_with_spin_orbit_eV": 0.0, "states_at_fermi_level_with_spin_orbit_per_eV_per_atom": 0.44, "dimensions_of_bonding": 3, "is_polar": false, "nearest_neighbours_Å": {"Pt–Ga": 2.54, "Ca–Ga": 2.97, "Ca–Pt": 2.98}, "neighbours": {"Ca1": "6 Pt (2 at 2.98 and 4 at 3.18 Å) and 8 Ga (2 at 3.26, 4 at 3.45 and 2 at 3.48 Å)", "Ca2": "8 Ga at 2.97 to 3.21 Å and 6 Pt (2 at 3.04, 2 at 3.09 and 2 at 3.32 Å)", "Pt1": "6 Ga (2 at 2.59, 2 at 2.62 and 2 at 2.95 Å), 2 Pt at 2.89 Å and 4 Ca at 3.32 Å", "Pt2": "5 Ga (2 at 2.58, 2 at 2.62 and 1 at 2.64 Å), 2 Pt at 2.89 and 2.97 Å and 3 Ca (1 at 2.98 and 2 at 3.09 Å)", "Pt3": "5 Ga (2 at 2.54, 1 at 2.56 and 2 at 2.62 Å) and 4 Ca (2 at 3.04 and 2 at 3.18 Å)", "Ga1": "6 Pt (4 at 2.62 and 2 at 2.95 Å), 2 Ga at 2.84 Å and 2 Ca at 2.97 Å", "Ga2": "4 Pt (2 at 2.56 and 2 at 2.62 Å), 4 Ga at 2.89 Å and 4 Ca (2 at 3.21 and 2 at 3.48 Å)", "Ga3": "4 Pt (2 at 2.54, 1 at 2.59 and 1 at 2.62 Å), 2 Ga at 2.89 Å and 4 Ca (2 at 3.08, 1 at 3.19 and 1 at 3.26 Å)", "Ga4": "4 Pt (2 at 2.58, 1 at 2.62 and 1 at 2.64 Å), 1 Ga at 2.84 Å and 5 Ca (2 at 3.01, 1 at 3.20 and 2 at 3.45 Å) [2 more Ga at 3.23 Å]"}, "shortest_distances_of_other_pairs_Å": {"Ca–Ca": 3.9}, "lowest_mixture_of_other_formulas": [{"formula": "CaPt2Ga2", "space_group": "P4/nmm", "share_of_atoms": 0.536, "formation_energy_eV_per_atom": -0.955, "structure_is_from": "OQMD"}, {"formula": "Ca2Pt3Ga5", "space_group": "Ibam", "share_of_atoms": 0.357, "formation_energy_eV_per_atom": -0.875, "structure_is_by_analogy": true}, {"formula": "CaPtGa", "space_group": "Pnma", "share_of_atoms": 0.107, "formation_energy_eV_per_atom": -0.989, "structure_is_from": "the Materials Project"}], "energy_above_that_mixture_meV_per_atom": 20}, "structure": {"origin_choice": 2, "cell": {"a": 4.237, "b": 12.819, "c": 9.356}, "sites": [["Ca", "2a", 0.25, 0.25, 0.2412], ["Ca", "4e", 0.25, 0.5543, 0.249], ["Pt", "2a", 0.25, 0.25, 0.7002], ["Pt", "4e", 0.25, 0.134, 0.9646], ["Pt", "4e", 0.25, 0.591, 0.6298], ["Ga", "2b", 0.25, 0.75, 0.08], ["Ga", "2b", 0.25, 0.75, 0.4637], ["Ga", "4e", 0.25, 0.0967, 0.5194], ["Ga", "4e", 0.25, 0.5675, 0.9077]], "relaxed_in": "r²SCAN", "before_relaxation": {"source": "a calculated one from the Alexandria database", "space_group": "Pmmn", "origin_choice": 2, "cell": {"a": 4.28, "b": 12.913, "c": 9.454}, "sites": [["Ca", "2a", 0.25, 0.25, 0.2401], ["Ca", "4e", 0.25, 0.5537, 0.2489], ["Pt", "2a", 0.25, 0.25, 0.6991], ["Pt", "4e", 0.25, 0.1336, 0.963], ["Pt", "4e", 0.25, 0.592, 0.6318], ["Ga", "2b", 0.25, 0.75, 0.083], ["Ga", "2b", 0.25, 0.75, 0.4631], ["Ga", "4e", 0.25, 0.0953, 0.519], ["Ga", "4e", 0.25, 0.5682, 0.908]]}}, "notes_on_the_results": {"notes": ["The relaxed crystal is itself among the listed phases, one from Alexandria.", "No lower state came from starting with parallel or opposed spins."]}, "run_times": {"relaxation_and_ground_state": ["The learned potential PET-MAD, first guess at the structure, which DFT may not use (28 atoms): 12 s on 4 vCPUs (AMD EPYC).", "Our DFT code, r²SCAN single point (28 atoms, 20 k-points, spin-polarised): 63 s on 4 vCPUs (Intel Xeon).", "Our DFT code, r²SCAN single point, 15 runs: from 8 s (28 atoms, 72 k-points, light settings) to 61 s (28 atoms, 72 k-points, spin-polarised, light settings) on 16 vCPUs, summing to 6.8 min.", "Our DFT code, r²SCAN relaxation (28 atoms, 72 k-points, 5 steps): 22 s on 16 vCPUs (AMD EPYC).", "Our DFT code, r²SCAN single point with band energies (28 atoms, 84 k-points, bands at 117 k-points): 1.8 min on 16 vCPUs (Intel Xeon).", "Our DFT code, r²SCAN single point with density of states (28 atoms, 63 k-points, 504-point k-mesh for the density of states): 60 s on 16 vCPUs (Intel Xeon).", "Our DFT code, r²SCAN+SOC single point with density of states (28 atoms, 63 k-points, 504-point k-mesh for the density of states): 4.5 min on 16 vCPUs (Intel Xeon).", "Together these used 3.9 vCPU-hours."]}}